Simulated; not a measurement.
{"formula": "Cs2NaCmI6", "space_group": "Fm-3m", "property": "relaxed structure and formation energy", "method": {"name": "r²SCAN+rVV10", "program": "dft", "known_error": "On compounds of Pa to Cm in our tests, with or without rVV10, it missed over 50 measured formation enthalpies by 0.07 to 0.08 eV per atom and 147 volumes by 2.2% on average."}, "notes": ["DFT took every step of the relaxation. No distortion of lower symmetry was looked for, except any that an order of spins or orbitals brings, so the crystal may be unstable against one.", "The values with spin–orbit coupling rest on a further run, with no atom moved and the spins started along c. All the others leave it out. With Pa to Cm we haven't tested the coupling's effect on the formation energy against measurement, and it can differ much between functionals and between programs.", "The hull is built from a list of measured and predicted phases of these elements, in the same method. Most of those were relaxed by a learned potential and then loosely by DFT, which in a few left the potential's cell as it was.", "In our tests the cohesive energies of Th to Cm missed by up to 1 eV per atom.", "The density takes Cm's mass number as 247.", "Our list of phases has no other structure of this formula, so none was compared.", "Nearly all the compounds of Cm from which the hull is built are copies of like elements' compounds, so a missing competing phase is likelier than usual.", "Curium has no stable isotope, so this crystal is radioactive.", "The gap of a halide in r²SCAN+rVV10 is typically 25 to 35% too narrow, by our tests.", "With spin–orbit coupling a gap in r²SCAN+rVV10 is usually too narrow, so it needn't be nearer the real one than the gap without.", "r²SCAN+rVV10 can choose the wrong magnetic order, or give one to a crystal that really has none."], "caution": "Some of these results are doubtful; see the notes after them.", "values": {"formation_energy_eV_per_atom": -1.642, "energy_above_hull_meV_per_atom": 14, "cohesive_energy_eV_per_atom": 3.2, "band_gap_eV": 2.9, "gap_is_direct": true, "least_direct_gap_eV": 2.9, "density_g_per_cm3": 4.74, "volume_Å3_per_atom": 45.42, "magnetic_order": "ferromagnetic", "kind_of_order_is_decided_in_this_method": false, "net_moment_μB_per_formula_unit": 7.0, "formation_energy_with_spin_orbit_eV_per_atom": -1.621, "band_gap_with_spin_orbit_eV": 2.48, "dimensions_of_bonding": 3, "is_polar": false, "nearest_neighbours_Å": {"Cm–I": 3.04, "Na–I": 3.06, "Cs–I": 4.31}, "neighbours": {"Cs": "12 I at 4.31 Å [CsI₁₂ cuboctahedron]", "Na": "6 I at 3.06 Å [NaI₆ octahedron]", "Cm": "6 I at 3.04 Å [CmI₆ octahedron]", "I": "1 Cm at 3.04 Å, 1 Na at 3.06 Å and 4 Cs at 4.31 Å"}, "lowest_mixture_of_other_formulas": [{"formula": "Cs3CmI6", "space_group": "P4_2/m", "share_of_atoms": 0.667, "formation_energy_eV_per_atom": -1.736, "structure_is_by_analogy": true}, {"formula": "NaI", "space_group": "Fm-3m", "share_of_atoms": 0.2, "formation_energy_eV_per_atom": -1.472, "structure_is_from": "the Materials Project"}, {"formula": "CmI3", "space_group": "Cmcm", "share_of_atoms": 0.133, "formation_energy_eV_per_atom": -1.534, "structure_is_by_analogy": true}], "energy_above_that_mixture_meV_per_atom": 14}, "structure": {"cell": {"a": 12.202}, "sites": [["Cs", "8c", 0.25, 0.25, 0.25], ["Na", "4a", 0, 0, 0], ["Cm", "4b", 0.5, 0.5, 0.5], ["I", "24e", 0.2507, 0, 0]], "relaxed_in": "r²SCAN+rVV10", "before_relaxation": {"source": "a guess, made by putting other elements into another crystal's structure, with its cell estimated from like compounds, by learned potentials and a fit to DFT's volumes", "space_group": "Fm-3m", "cell": {"a": 12.415}, "sites": [["Cs", "8c", 0.25, 0.25, 0.25], ["Na", "4a", 0, 0, 0], ["Cm", "4b", 0.5, 0.5, 0.5], ["I", "24e", 0.2538, 0, 0]]}}, "notes_on_the_results": {"notes": ["Another state ties with parallel spins, which are shown by convention.", "Through its 6 I, Na shares corners with 6 Cm. Through its 6 I, Cm shares corners with 6 Na. That count leaves out Cs.", "The formation energy is relative to bcc Cs, bcc Na, antiferromagnetic distorted double hcp Cm and solid I₂.", "The relaxed crystal is itself among the listed phases, one built by analogy with a form of Cs₂NaYI₆.", "The magnetic order is undecided, since the lowest states are too close to rank with confidence. The spins lie 8.6 Å or more apart and hardly couple, so they would be paramagnetic at all but the lowest temperatures.", "The band gap is direct, at Γ. Both edges of the gap belong to the minority spin."]}, "run_times": {"relaxation_and_ground_state": ["r²SCAN+rVV10 single point, 4 runs (spin-polarised): from 41 s (10 atoms, 16 k-points, light settings) to 84 s (20 atoms, 8 k-points, light settings) on 4 vCPUs (Intel Xeon), summing to 3.9 min.", "r²SCAN+rVV10 single point (20 atoms, 16 k-points, spin-polarised, light settings): 25 s on 16 vCPUs (Intel Xeon).", "r²SCAN+rVV10 relaxation, 4 runs (spin-polarised): from 39 s (10 atoms, 108 k-points, 2 steps) to 1.8 min (10 atoms, 3×3×3 k-mesh, 6 steps) on 16 vCPUs (Intel Xeon), summing to 4.8 min.", "r²SCAN+rVV10 single point with band energies (10 atoms, 108 k-points, bands at 22 k-points, spin-polarised): 24 s on 16 vCPUs (Intel Xeon).", "r²SCAN+rVV10 single point with band energies, 2 runs (10 atoms, spin-polarised): 70 s (16 k-points, bands at 7 k-points) and 96 s (108 k-points, bands at 2 k-points) on 4 vCPUs (Intel Xeon).", "r²SCAN+rVV10+SOC single point with band energies, 2 runs (10 atoms, 16 k-points): 2.6 min (bands at 7 k-points) and 7.7 min (with a search for the band edges over many further k-points) on 16 vCPUs (Intel Xeon).", "Together these used 4.7 vCPU-hours."]}}